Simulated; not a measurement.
{"formula": "BeGeAs2", "space_group": "I-42d", "property": "point defect", "of": {"defect": "Sb on Ge's site"}, "method": {"name": "DD-RSH-CAM supercell at one k-point, with the atoms held where r²SCAN left them after a search in PBEsol, and corrected for its size", "program": "VASP 6.6.1, with our DFT code for the band gap and the permittivities, our DFT code for the step to the valence-band top, and pydefect 0.10.1 for the correction", "known_error": "Seventeen donors' levels were 0.19 eV from measured ones on average, but the six deeper than 0.1 eV were 0.4 off and the worst 1.7. Any check of this hybrid's levels against measurement, here or in the notes, used r²SCAN's step from the supercell's highest filled level to the valence-band top. None was repeated with the hybrid's own step, which is used here. That step is calculated in our DFT code, and is taken to be the same in VASP."}, "notes": ["Charges from +1 to −1 were calculated, in a supercell of 48 atoms whose images lie 10.1 Å apart. There, at one mean-value k-point, away from Γ, VASP relaxed nine defect structures with PBEsol, and then, with r²SCAN, the best at each charge that the defect held. A relaxation stops, often at its first step in the second functional, once it is predicted to gain under 4 meV more in the first or 8 meV in the second, and that gain is counted. One that runs out of steps may have up to 50 meV left. The size correction (after Kumagai and Oba) uses a static permittivity of 12.1 to 12.3 by axis.", "Only the nearest neighbours are listed, so longer bonds may be left out."], "caution": "Some of these results are doubtful; see the notes after them.", "values": {"host_band_gap_eV": 1.29, "stable_charges": [1, 0], "further_charges_may_be_stable": true, "transition_levels": [{"charges": "+1/0", "above_valence_band_eV": null, "below_conduction_band_eV": null}]}, "structure": {"cell": {"a": 5.4, "c": 10.849}, "sites": [["Be", "4a", 0, 0, 0], ["Ge", "4b", 0, 0, 0.5], ["As", "8d", 0.2217, 0.25, 0.125]], "relaxed_in": "r²SCAN", "starting_structure": "a calculated one from the Materials Project"}, "ground_state": {"method": "r²SCAN", "program": "our DFT code", "energy_above_hull_meV_per_atom": 0, "magnetic_order": "none"}, "notes_on_the_results": {"notes": ["VASP then ran DD-RSH-CAM on three of the defect's structures and on the perfect cell, with the atoms held. Those are the states that were stable in r²SCAN or might become so, and the hybrid hasn't tested any other charge. The valence-band top is the perfect cell's highest level, moved by DD-RSH-CAM's own step from its k-point to the true top, and the gap of 1.3 eV is DD-RSH-CAM's by our DFT code. The step from the perfect cell's highest filled level to the valence-band top is 0.65 eV, by two DD-RSH-CAM runs in our DFT code on r²SCAN's structures: the perfect supercell at its one k-point, and the crystal's own cell on a k-mesh. Having only one k-point shifts that level, usually downwards through the exact exchange, and counting the step from it cancels that error. DD-RSH-CAM's share of exact exchange falls from 100% at short range to 9% at long range, which is the inverse of the crystal's electronic permittivity, and is half way between at 0.4 Å.", "A carrier is widely spread in the hybrid. In so small a cell its exchange with itself and the size correction then make its level too deep, so that isn't settled.", "A charge of −1 isn't counted, since its last carriers are probably the band's own, which only so small a cell holds near the defect.", "As the Fermi level rises through the gap, the defect's charge seems to go from +1 to 0, then −1. (+1/0) isn't settled, and came out 1.03 eV above the valence-band top and 0.27 eV below the conduction-band bottom. (0/−1) isn't settled, and came out 1.25 eV above the valence-band top and 0.04 eV below the conduction-band bottom.", "Counting from the valence-band top, the study from r²SCAN's energies, in HSE06's gap of 1.3 eV, has (+1/0) at 1.08 eV. That puts (+1/0) 0.21 eV below HSE06's conduction-band bottom.", "At a charge of +1, it has 4 As at 2.58 Å, where Ge had 4 As at 2.43 Å. At a charge of 0, with one unpaired electron and 50% of the atoms' spin on one Sb and four As, it has 4 As at 2.62 Å, where Ge had 4 As at 2.43 Å. At a charge of −1, it has 4 As at 2.65 Å, where Ge had 4 As at 2.43 Å.", "At a charge of 0 and −1 a carrier has a wide orbital, which in so small a cell gains up to 0.17 eV too much by exchange with itself, so it may be bound that much less.", "At a charge of −1 the extra electrons spread widely from each of the search's usual starting structures that settled in PBEsol, whose conduction band lies too low. So four distorted starting structures were relaxed again at a k-point where that band lies 0.44 eV higher. None gave a settled structure with those electrons localised in the gap. A DX centre isn't ruled out.", "The remaining notes are on the crystal's structure and ground state.", "At its size, the gap in r²SCAN is typically 20 to 40% too narrow, by our tests, and can be under half the real one."]}, "run_times": {"this_property": ["Our DFT code, r²SCAN DFPT permittivity and Born charges with their ground state (8 atoms, 147 k-points, 8×8×8 k-mesh for the density and further k-points of its own for the field's response): 44 s on 16 vCPUs (AMD EPYC).", "Our DFT code, RPA@r²SCAN dielectric matrix at one q-point with its ground state (8 atoms, 4 k-points, 660 empty bands, 150 eV screening cutoff): 11 s on 16 vCPUs (AMD EPYC).", "Our DFT code, DD-RSH-CAM single point (8 atoms, 5×5×5 k-mesh): 36 s on 16 vCPUs (AMD EPYC).", "Our DFT code, DD-RSH-CAM's screened stand-in single point with band energies (8 atoms, 5×5×5 k-mesh, bands at 4 k-points): 72 s on 16 vCPUs (AMD EPYC).", "Our DFT code, r²SCAN single point (8 atoms, 75 k-points): 8 s on 4 vCPUs (AMD EPYC).", "Our DFT code, HSE06 single point with band energies (8 atoms, 5×5×5 k-mesh, bands at 4 k-points): 63 s on 16 vCPUs (AMD EPYC).", "Our DFT code, r²SCAN single point with band energies (8 atoms, 147 k-points, bands at 4 k-points): 8 s on 4 vCPUs (AMD EPYC).", "Our DFT code, r²SCAN DFPT Γ-point phonons, permittivity and Born charges with their ground state (8 atoms, 147 k-points, 8×8×8 k-mesh for the density and further k-points of its own for the field's response): 3.5 min on 4 vCPUs (Intel Xeon 6975P-C).", "pydefect, finite-size charge corrections, 11 runs: 2 to 6 s each on 4 vCPUs (Intel Xeon), summing to 26 s.", "Our DFT code, DD-RSH-CAM single point of the perfect supercell for the step to the valence-band top (48 atoms, 1 k-point): 29 s on 16 vCPUs (Intel Xeon).", "Our DFT code, DD-RSH-CAM single point with band edges for the step to the valence-band top (8 atoms, 125 k-points): 24 s on 16 vCPUs (Intel Xeon).", "Its runs, timed or not, include those on the perfect crystal, and the semilocal search for the defect's structures."]}}